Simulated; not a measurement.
{"formula": "TiN", "space_group": "Fm-3m", "property": "relaxed structure and ground state", "method": {"name": "optB86b-vdW", "program": "VASP 6.6.1", "in_general": "The crystal is relaxed with density functional theory in VASP, a plane-wave PAW code, using optB86b-vdW, a nonlocal van der Waals functional, with spin. DFT starts from a learned potential's guess (PET-MAD or PET-OMat) where that lies near the starting structure, and from the starting structure too where the guess goes far. A few collinear magnetic orders are tried wherever a moment survives, and the relaxation keeps the starting symmetry unless such an order lowers it. All this is at 0 K, for perfectly ordered crystals, without zero-point energy, spin–orbit coupling or a Hubbard U. VASP gives the energies, forces and stresses, and our own optimiser moves the atoms and the cell, with the stress corrected for the finite cutoff."}, "structure": {"cell": {"a": 4.226}, "sites": [["Ti", "4a", 0, 0, 0], ["N", "4b", 0.5, 0.5, 0.5]], "relaxed_in": "optB86b-vdW", "starting_structure": "a measured one from the Crystallography Open Database", "before_relaxation": {"space_group": "Fm-3m", "cell": {"a": 4.238}, "sites": [["Ti", "4a", 0, 0, 0], ["N", "4b", 0.5, 0.5, 0.5]]}}, "values": {"volume_Å3_per_atom": 9.43, "density_g_per_cm3": 5.45, "formation_energy_eV_per_atom": -1.954, "band_gap_eV": 0.0, "magnetic_order": "none"}, "measured": ["Measured at an unlisted temperature: a = 4.238 Å (Acta Chemica Scandinavica, 1954; COD 1100036). The relaxed volume is 0.8% smaller."], "notes_on_the_results": {"notes": ["Relaxed TiN: space group Fm-3m, 2 atoms in the primitive cell, 9.43 Å³ per atom, 5.45 g/cm³", "Neighbours: Ti has 6 N at 2.11 Å and 12 Ti at 2.99 Å [TiN₆ octahedron]. N has 6 Ti at 2.11 Å.", "Formation energy: −1.954 eV per atom, from ω-Ti (space group P6/mmm; optB86b-vdW puts this form 11 meV per atom lower than hcp Ti) and N₂ molecules.", "Magnetism: no moments. No lower state came from starting with parallel spins.", "Band gap (optB86b-vdW): none, so it is a metal. The density of states at the Fermi level, averaged over about 0.1 eV, is 0.42 per eV per atom."]}, "run_times": {"this_calculation": ["VASP, optB86b-vdW single point, 3 runs (2 atoms, light settings): from 9 s (13×13×13 k-mesh) to 23 s (6×6×6 k-mesh, spin-polarised) on 16 vCPUs, summing to 51 s.", "The learned potential PET-OMat, finite-difference Hessian to precondition DFT's relaxation, 2 runs (2 atoms): 6 to 8 s each on 4 vCPUs (Intel Xeon).", "VASP, optB86b-vdW relaxation, 2 runs (2 atoms, 3 steps): 43 s (13×13×13 k-mesh) and 45 s (18×18×18 k-mesh) on 16 vCPUs (Intel Xeon).", "VASP, optB86b-vdW single point with band energies (2 atoms, 13×13×13 k-mesh, bands at 182 k-points): 29 s on 16 vCPUs (Intel Xeon).", "Together these used 46 vCPU-minutes."]}}